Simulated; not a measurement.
{"formula": "Mg(HSO4)2", "space_group": "P2_1/c", "property": "band gap", "method": {"name": "HSE06, without phonons or spin–orbit coupling, but for the values that name the coupling", "program": "dft"}, "structure": {"cell": {"a": 4.936, "b": 8.269, "c": 8.075, "beta": 117.33}, "sites": [["Mg", "2a", 0, 0, 0], ["H", "4e", 0.4295, -0.0213, 0.6432], ["S", "4e", 0.3333, 0.1758, 0.772], ["O", "4e", 0.0848, 0.1182, 0.8048], ["O", "4e", 0.2914, 0.1551, 0.2111], ["O", "4e", 0.3217, 0.0831, 0.6004], ["O", "4e", 0.3679, 0.6502, 0.5701]], "relaxed_in": "r²SCAN", "starting_structure": "a measured one from the Crystallography Open Database"}, "values": {"band_gap_eV": 7.96, "gap_type": "direct", "valence_top_at": "Γ", "conduction_bottom_at": "Γ", "least_direct_gap_eV": 7.96, "band_gap_with_spin_orbit_eV": 7.96}, "ground_state": {"method": "r²SCAN", "program": "dft", "energy_above_hull_meV_per_atom": 0, "band_gap_eV": 6.72, "magnetic_order": "none"}, "notes_on_the_results": {"notes": ["Spin–orbit coupling doesn't change the gap in r²SCAN on this structure, and so is taken not to change HSE06's."], "on_the_method": {"known_error": "In our tests on 19 crystals other than halides to which it gave over 6 eV, HSE06 missed the measured gap, mostly an edge of absorption, by 0.65 eV on average, and was usually too narrow."}}, "run_times": {"this_property": ["HSE06 single point with band energies (26 atoms, 20 k-points, bands at 6 k-points): 23 s on 16 vCPUs (AMD EPYC).", "r²SCAN+SOC single point with band energies (26 atoms, 36 k-points, with a search for the band edges over many further k-points): 16 s on 16 vCPUs (AMD EPYC).", "Together these used 10 vCPU-minutes.", "Of these, the runs added for a study of the band edges with spin–orbit coupling (methods run: r²SCAN+SOC) used 4.3 vCPU-minutes.", "A calculation may also rest on runs that weren't added for it."]}}